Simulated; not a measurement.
{"formula": "La2MgZnTe5", "space_group": "Cmc2_1", "property": "point defect", "of": {"defect": "Mg on Zn's site"}, "method": {"name": "HSE06 supercell at one k-point, with the atoms held where r²SCAN+rVV10 left them after a search in PBEsol, and corrected for its size", "program": "VASP 6.6.1, with our DFT code for the band gap and the permittivities, and pydefect 0.10.1 for the correction"}, "notes": ["Charges from +2 to −2 were calculated, in a supercell of 54 atoms whose images lie 11.5 Å apart. There, at one mean-value k-point, away from Γ, VASP relaxed 15 defect structures with PBEsol, and then, with r²SCAN+rVV10, the best at each charge that the defect held. A relaxation stops, often at its first step in the second functional, once it is predicted to gain under 4 meV more in the first or 8 meV in the second, and that gain is counted. One that runs out of steps may have up to 50 meV left. The size correction (after Kumagai and Oba) uses a static permittivity of 19 to 20 by axis.", "An electron that might trap itself beside it wasn't sought. Only the nearest neighbours are listed, so longer bonds may be left out.", "The remaining notes are on the crystal's structure and ground state.", "Without spin–orbit coupling, a narrow gap in r²SCAN+rVV10 of a compound of Sb, Te, Hg or Tl can be too wide as well as too narrow.", "With spin–orbit coupling a gap in r²SCAN+rVV10 is usually too narrow, so it needn't be nearer the real one than the gap without."], "caution": "Some of these results are doubtful; see the notes after them.", "values": {"host_band_gap_eV": 1.37, "stable_charges": [0], "transition_levels": []}, "structure": {"cell": {"a": 4.366, "b": 19.011, "c": 12.95}, "sites": [["La", "4a", 0, 0.1132, 0], ["La", "4a", 0, 0.1307, 0.3839], ["Mg", "4a", 0, 0.2025, 0.6738], ["Zn", "4a", 0, 0.4367, 0.2318], ["Te", "4a", 0, 0.0468, 0.6246], ["Te", "4a", 0, 0.2861, 0.0231], ["Te", "4a", 0, 0.3103, 0.3335], ["Te", "4a", 0, 0.3544, 0.688], ["Te", "4a", 0, 0.4977, 0.9078]], "relaxed_in": "r²SCAN+rVV10", "starting_structure": "a calculated one from the Alexandria database"}, "ground_state": {"method": "r²SCAN+rVV10", "program": "our DFT code", "energy_above_hull_meV_per_atom": 21, "magnetic_order": "none"}, "notes_on_the_results": {"notes": ["VASP then ran HSE06 on one of the defect's structures and on the perfect cell, with the atoms held. Those are the states that were stable in r²SCAN or might become so, and the hybrid hasn't tested any other charge. The valence-band top is the perfect cell's highest level, moved by r²SCAN's step from its k-point to the true top, and the gap of 1.4 eV is HSE06's by our DFT code. These values leave out spin–orbit coupling, which narrows the ground state's gap by 0.20 eV.", "The defect is neutral at every Fermi level, with no level found in the gap. No positive state was found to be stable in the gap. No negative state was found to be stable in the gap.", "Counting from the valence-band top, the study from r²SCAN+rVV10's energies, in the same gap, has no level in the gap.", "At a charge of 0, it has 4 Te at 2.70 to 2.82 Å, where Zn had 4 Te at 2.60 to 2.74 Å.", "Much of the conduction-band bottom lies on La, whose 4f levels r²SCAN+rVV10 misplaces, so the defect's levels are less sure than usual."], "on_the_method": {"known_error": "This sort of defect wasn't checked systematically, but donors' levels deeper than 0.1 eV were 0.3 eV from measured ones on average, and anion vacancies' 0.5 eV."}}, "run_times": {"this_property": ["Our DFT code, r²SCAN single point, 2 runs (18 atoms): 21 s (20 k-points) and 51 s (80 k-points) on 4 vCPUs (AMD EPYC).", "Our DFT code, r²SCAN single point with band energies (18 atoms, 20 k-points, bands at 48 k-points): 22 s on 16 vCPUs (AMD EPYC).", "Our DFT code, r²SCAN single point with band energies, 2 runs (18 atoms): 28 s (60 k-points, bands at 4 k-points) and 34 s (20 k-points, bands at 16 k-points) on 4 vCPUs (AMD EPYC).", "Our DFT code, HSE06 single point with band energies (18 atoms, 48 k-points, bands at 1 k-point): 13 min on 32 vCPUs (AMD EPYC).", "Our DFT code, r²SCAN DFPT Γ-point phonons, permittivity and Born charges with their ground state (18 atoms, 81 k-points, further k-points of its own for the field's response): 5.0 min on 16 vCPUs (AMD EPYC).", "pydefect, finite-size charge corrections, 12 runs: 2 to 3 s each on 4 vCPUs (Intel Xeon), summing to 25 s.", "Its runs, timed or not, include those on the perfect crystal, and the semilocal search for the defect's structures."]}}